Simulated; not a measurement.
{"title": "Selective deposition: the packing of a layer of BuSH [butanethiol] on amorphous Si₂N₂O with 1.7 NH₂, 3.4 OH and 3.4 NH per nm²", "series": [{"series": "Selective deposition: a layer of BuSH [butanethiol] on each surface", "what_changes": "the surface"}, {"series": "Selective deposition: a layer of each inhibitor on amorphous Si₂N₂O with 1.7 NH₂, 3.4 OH and 3.4 NH per nm²", "what_changes": "the inhibitor"}], "layer": "a layer of C₄H₉S from BuSH, held by S–Si bonds, in place of some of the face's NH₂", "equation": "BuSH + NH₂* → C₄H₉S* + NH₃", "notation": "A star marks what is bound to the surface.", "method": {"slab": "The slab was cut from a glass that learned NEP potentials quenched from the melt, and that r²SCAN+rVV10 relaxed to zero stress. Its lower part is held, and the cut bonds there are capped with H. The learned PET-MAD-S 1.6 annealed both the glass and the slab's top, and r²SCAN+rVV10 then chose among several forms. For this record DFT relaxed all but the 43 held atoms of the slab's 115 (Si₃₅N₃₈H₂₄O₁₈), in a periodic cell of 10.92 by 10.79 Å at 90° (1.18 nm²) that is 32.5 Å high.", "dft": "Plane-wave PAW DFT, with a cutoff of 540 eV (around which the plane waves fade out), the Γ point alone, Gaussian smearing of 0.01 eV and a dipole correction. Each gas is one molecule in a box, at the same cutoff. Structures were converged on r²SCAN+rVV10's own forces, nearly always to 0.04 eV/Å, and to 0.1 unless a doubt says otherwise, by our optimiser, in which a learned potential only chooses the next point. Each energy is then a single point with a search for lower electronic states, magnetic ones included. The values in HSE06-D3(BJ), optB88-vdW, rev-vdW-DF2 and ωB97M-V are such single points on r²SCAN+rVV10's structures, and not those methods' own minima or saddles.", "form": "Its form is the product of a first reaction on the clean face: condensation of its S–H with the face's N–H group.", "search": "Molecules were added one at a time, from 189 starts in all, which the potential PET-MAD (PET-MAD-S 1.6, learned from r²SCAN without spin), with D3(BJ) added, relaxed and ranked. In that search each took the lowest site that was left, and the earlier ones kept theirs, though DFT may have preferred other sites at each coverage. The best were also annealed from 450 K with a second learned potential. At each listed coverage DFT took a few steps from the best few of each search, and relaxed the lowest. A lower packing may exist."}, "known_errors": ["This method's transition states missed our check against measurements: r²SCAN+rVV10 put 18 of 19, mostly of small molecules on silicon and metals, lower against the gas than experiments do, and was off by 0.38 eV on average (76% of their mean size, or 3.7 decades in a rate at 250 °C), and rev-vdW-DF2 by 0.30 eV (59%). A second check judged r²SCAN+rVV10's mean errors by pass marks that we fixed beforehand. Its measurements are mostly of small molecules, and its desorptions mostly of weakly bound ones, near 200 K. The 55 free-energy barriers to desorption from metals were 22% off, mostly too high, which passes, but is no better than guessing one value for all (rev-vdW-DF2 was 30% off, mostly too low, and misses). Without Au and Ag r²SCAN+rVV10's error is 32%, which would miss. The 31 on bare oxides and graphite were 18% off, which passes (rev-vdW-DF2 was 29% off, and misses). The 20 prefactors of desorption were 1.5 decades off, mostly too high, which only just passes, but is no better than guessing one value for all. The 16 free-energy barriers to a first reaction on metals were 26% off, mostly too low, which misses (rev-vdW-DF2 was 26% off, mostly too low, and misses). The 14 free-energy barriers to a layer's decomposition on metals were 51% off, mostly too high, which misses, and is no better than guessing one value for all (rev-vdW-DF2 was 50% off, and misses). The worst was four times too high, in a perfect layer that left its fragments no free site, and 3 more layers gave no value. The 10 chances that a precursor reacts at a collision were 4.2 decades off, too high in 8, which misses, and is no better than guessing one value for all (rev-vdW-DF2 was 4.0 decades off, too high in 8, and misses). About half of those references are our estimates from the dose that saturates a face, whereas the calculation is for its best site. The 12 chances that H₂ or CH₄ reacts at a collision with a metal were 1.6 decades off, too high in 12, which passes (rev-vdW-DF2 was 1.0 decades off, too high in 10, and passes). The 43 full layers' densities were 27% off, which misses. On metals the outcome was right for 42 of 43 molecules that react on heating, and 18 of 27 that leave whole, which misses. Another 5 of its slowest cases hadn't ended. No rate was checked for a precursor of Mo, Ru or Hf, on a native oxide, or for any precursor on a layer.", "Of 30 random early layers that were searched again, twice as hard and from another seed, 28 (nine on conductors) were compared in r²SCAN+rVV10, as the other two had since been given another form. The full layer's count changed in 10 (36%), by one molecule in seven and by two in three, so its density is rough. At the same coverage the mean energy of adding moved by 0.05 eV on average (4% of its mean size), either way. The first molecule's moved by over 0.1 eV in five, and by 0.69 eV (32%) at most.", "This is one patch of 1.2 nm² of one glass, whose sites differ from each other and from other patches'. Its top has tetrahedra that share an edge, which may be unusually reactive.", "Every molecule takes one form, that of the first on the clean face, and counts only if it lies about as close to the face as that. Later reactions, such as further bonds to the face or cross-links, are left out, as are the barriers to adding each molecule. The cell holds a whole number of molecules, so the density comes in steps of 0.85 per nm². A real layer has disorder and gaps that so small a cell can't show.", "Energies are electronic ones, extrapolated to no smearing, with no zero-point, thermal or entropy terms and no spin–orbit coupling. They hold for this slab and coverage, and the slab's size wasn't varied for this case.", "These are calculated steps on ideal slabs, and no forecast of whether or where a film grows, even where the methods agree. A rule that we built on such steps called 22 of 50 published cases of selective deposition rightly (44%), where always saying “no selectivity” gets 25.", "The Si₂N₂O slab isn't in its lowest form. The values here count from the slab as it was prepared, unless they say otherwise."], "doubts": ["Some of these results are doubtful; see the notes after them."], "coverages": {"about": "An energy of adding is the equation's, for each molecule that was added since the row before, and is negative where that is favourable. Heights are those of each molecule's top atom above the clean face's four highest heavy atoms. The hidden share and the widest opening (a circle's diameter) are of the molecules' van der Waals spheres, seen from straight above. The spacing is the mean distance to the nearest molecule's foot. Charges are Bader's, for each molecule's largest fragment. All but the energies are r²SCAN+rVV10's.", "in_order": [{"molecules": 0, "per_nm2": 0.0, "protons_on_the_face": {"N–H": 8, "O–H": 4}, "dipole_e_Å": -0.1, "levels_from_the_vacuum_eV": {"highest_filled": -5.58, "lowest_empty": -1.13}}, {"molecules": 1, "per_nm2": 0.8, "energy_of_adding_eV": {"r²SCAN+rVV10": -0.38, "rev-vdW-DF2": -0.35, "optB88-vdW": -0.48, "HSE06-D3(BJ)": -0.49, "ωB97M-V": -0.4}, "bonds_to_the_face": {"S–Si": {"for_each_molecule": 1.0, "mean_Å": 2.12}}, "heights_Å": [2.7], "spacing_Å": 10.8, "hidden_share": 0.3, "widest_opening_Å": 6.9, "charge_e": -0.71, "protons_on_the_face": {"N–H": 6, "O–H": 4}, "dipole_e_Å": -0.19, "levels_from_the_vacuum_eV": {"highest_filled": -5.73, "lowest_empty": -1.22}}, {"molecules": 2, "per_nm2": 1.7, "is": "the full layer", "bonds_to_the_face": {"S–Si": {"for_each_molecule": 1.0, "mean_Å": 2.1}}, "heights_Å": [3.3, 3.9], "spacing_Å": 3.5, "hidden_share": 0.57, "widest_opening_Å": 5.3, "charge_e": -0.7, "protons_on_the_face": {"N–H": 4, "O–H": 4}, "dipole_e_Å": -0.33, "levels_from_the_vacuum_eV": {"highest_filled": -5.93, "lowest_empty": -1.45}}]}, "full_layer": {"criterion": "By our own criterion the layer is full once further molecules would each gain over 0.6 eV less than the first, on average. That includes 0.1 eV, as its first molecule lies deeper than in the separate calculation on the clean face. The rest is the least limit that we use.", "molecules": 2, "per_nm2": 1.7, "beyond": "The search saw no open site left of the sort that this form needs.", "count_by_each_method_among_the_listed_coverages": {"r²SCAN+rVV10": 2, "rev-vdW-DF2": 2, "optB88-vdW": 2, "HSE06-D3(BJ)": 2, "ωB97M-V": 2}}, "values": [{"quantity": "the energy of adding the first molecule", "eV": {"r²SCAN+rVV10": -0.38, "rev-vdW-DF2": -0.35, "optB88-vdW": -0.48, "HSE06-D3(BJ)": -0.49, "ωB97M-V": -0.4}, "agreement": "The slab's 5 methods with dispersion agree on the sign, and span 0.14 eV, or 37% of r²SCAN+rVV10's value."}, {"quantity": "the mean energy of adding a molecule, up to the full layer", "eV": {"r²SCAN+rVV10": -0.26, "rev-vdW-DF2": -0.25, "optB88-vdW": -0.38, "HSE06-D3(BJ)": -0.38, "ωB97M-V": -0.29}, "agreement": "The slab's 5 methods with dispersion agree on the sign, and span 0.13 eV, or 50% of r²SCAN+rVV10's value."}], "structure": {"about": "The full layer as r²SCAN+rVV10 relaxed it, in Å, without the hydrogens on carbon. The vacuum lies along +z.", "cell_in_the_plane": [[10.92, 0.0], [0.07, 10.79]], "molecules": ["C 2.17 -0.79 19.06; C 3.55 -0.82 18.43; C 4.18 0.56 18.30; C 5.55 0.47 17.65; S 6.38 2.11 17.43", "C 9.18 9.45 19.74; C 9.60 8.65 18.51; C 8.86 7.32 18.40; C 9.32 6.53 17.19; S 8.32 4.99 17.02"], "atoms_of_the_face_that_they_are_bonded_to": "Si 7.73 5.03 15.02; Si 6.03 2.34 15.36"}, "notes_on_the_results": {"doubts": ["By r²SCAN+rVV10 this form wouldn't be taken up in 100 s at 100 Pa and then stay for a second, between 100 and 300 °C, so the layer may not form.", "The layer that we call full hides 57% of the face, not counting the face's own groups, and has an opening 5.3 Å wide. Molecules in another form might fill that."]}, "run_times": ["search for a layer's packing with the learned potential PET-MAD and D3(BJ), 3 runs (129 to 157 atoms): 2 to 560 s each on 32 vCPUs (AMD EPYC, Intel Xeon).", "r²SCAN+rVV10 relaxation, with the learned potential PET-MAD choosing the steps, 3 runs (115 to 126 atoms): 55 to 113 s each on 16 vCPUs (Intel Xeon).", "r²SCAN+rVV10 single point, with a search for lower electronic states, 5 runs (115 to 137 atoms): 100 to 221 s each on 16 vCPUs (Intel Xeon).", "anneals by molecular dynamics, and relaxations with a learned potential, and not DFT, 2 runs (126 to 137 atoms): 113 to 115 s each on one shared H100.", "r²SCAN+rVV10 start of a relaxation, with the learned potential PET-MAD choosing the steps, 10 runs (126 to 137 atoms): 36 to 227 s each on 16 vCPUs (AMD EPYC, Intel Xeon).", "r²SCAN+rVV10 relaxation of a molecule in the DFT code, with the learned potential PET-MAD choosing the steps, 2 runs (4 to 15 atoms): 24 to 27 s each on 8 vCPUs (AMD EPYC, Intel Xeon).", "r²SCAN+rVV10 single point of a molecule in the DFT code, with a search for lower electronic states, 2 runs (4 to 15 atoms): 21 to 27 s each on 8 vCPUs (AMD EPYC, Intel Xeon).", "search for a layer's weakest molecule with the learned potential PET-MAD and D3(BJ) (143 atoms): 36 s on 16 vCPUs (Intel Xeon).", "rev-vdW-DF2 single point, with a search for lower electronic states, 4 runs (115 to 137 atoms): 55 to 124 s each on 16 vCPUs (AMD EPYC, Intel Xeon).", "optB88-vdW single point, with a search for lower electronic states, 4 runs (115 to 137 atoms): 33 to 181 s each on 16 vCPUs (AMD EPYC, Intel Xeon).", "HSE06-D3(BJ) single point, with a search for lower electronic states, 4 runs (115 to 137 atoms): 255 to 984 s each on 16 vCPUs (AMD EPYC, Intel Xeon).", "ωB97M-V single point, with a search for lower electronic states, 4 runs (115 to 137 atoms): 536 to 2,589 s each on 16 vCPUs (AMD EPYC, Intel Xeon).", "rev-vdW-DF2 single point of a molecule in the DFT code, with a search for lower electronic states, 2 runs (4 to 15 atoms): 24 to 31 s each on 8 vCPUs (AMD EPYC, Intel Xeon).", "optB88-vdW single point of a molecule in the DFT code, with a search for lower electronic states, 2 runs (4 to 15 atoms): 21 to 30 s each on 8 vCPUs (AMD EPYC, Intel Xeon).", "HSE06-D3(BJ) single point of a molecule in the DFT code, with a search for lower electronic states, 2 runs (4 to 15 atoms): 26 to 27 s each on 8 vCPUs (AMD EPYC, Intel Xeon).", "ωB97M-V single point of a molecule in the DFT code, with a search for lower electronic states, 2 runs (4 to 15 atoms): 72 to 76 s each on 8 vCPUs (AMD EPYC, Intel Xeon)."]}